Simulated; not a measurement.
{"formula": "Cu4BrCl5", "space_group": "Pmmn", "property": "Bader charges", "method": {"name": "r²SCAN+U (U = 3 eV on Cu), with Bader's analysis of the density", "program": "our DFT code", "known_error": "In our tests on over 100 crystals, our DFT code's and VASP's mean charges of an element differed by 0.01 e in the median, and by about 0.3 e at most, in perchlorates, where our DFT code's match a calculation with all the electrons."}, "notes": ["Sites are numbered by element in the order of the structure's list, and are given only where an element's atoms differ by 0.05 e or more.", "A Bader charge is not an oxidation state: in a salt it's usually smaller, and in an alloy it also counts how the atoms share the space.", "Our own script averages the atoms' charges, and gives any maximum of the density on a bond between two like atoms of a non-metal or metalloid to those atoms.", "The remaining notes are on the crystal's structure and ground state.", "In our tests on five chlorides and bromides, the gap in r²SCAN with a U was up to 1.5 eV too narrow.", "r²SCAN+U can choose the wrong magnetic order, or give one to a crystal that really has none."], "caution": "The crystal's structure or ground state is in some doubt; see the notes after the results.", "values": {"mean_charges_e": {"Cu": 0.81, "Br": -0.48, "Cl": -0.56}, "charges_of_unlike_sites_e": {"Cu1": 0.92, "Cu2": 0.71}, "mean_basin_volumes_Å3": {"Cu": 12.9, "Br": 30.5, "Cl": 26.0}}, "structure": {"origin_choice": 2, "cell": {"a": 6.985, "b": 10.342, "c": 5.874}, "sites": [["Cu", "4e", 0.25, 0.0093, 0.0086], ["Cu", "4f", 0.5217, 0.25, 0.5198], ["Br", "2a", 0.25, 0.25, 0.2699], ["Cl", "2b", 0.25, 0.75, 0.7474], ["Cl", "8g", 0.0015, 0.5776, 0.2263]], "relaxed_in": "r²SCAN+U (U = 3 eV on Cu)", "starting_structure": "a calculated one from the Alexandria database"}, "ground_state": {"method": "r²SCAN+U", "program": "our DFT code", "energy_above_hull_meV_per_atom": 28, "magnetic_order": "ferromagnetic", "kind_of_order_is_decided_in_this_method": false}, "notes_on_the_results": {"notes": ["The remaining notes are on the crystal's structure and ground state.", "The magnetic order is undecided, since the lowest states are too close to rank with confidence.", "The gap depends on the order: in r²SCAN+U and on the same k-points, another state, with opposed spins and no net moment, has a gap of 0.20 eV."]}, "run_times": {"this_property": ["Our DFT code, r²SCAN+U single point with Bader charges (20 atoms, 256 k-points, spin-polarised): 2.4 min on 16 vCPUs (Intel Xeon)."]}}